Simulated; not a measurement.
{"formula": "Ca5Ge2As6", "space_group": "Pbam", "property": "plasma frequency and Fermi velocity", "method": {"name": "r²SCAN", "program": "The DFT code and BoltzTraP2 26.3.1", "known_error": "In our tests on 28 metals, its plasma frequencies missed the measured ones by 13% in the median and were mostly too high, most of all in the magnets Fe and FeSn, at 1.7 and 2.6 times the measured."}, "notes": ["BoltzTraP2 interpolated the bands from 1080 irreducible k-points. The sums over the Fermi surface are at 300 K, without spin–orbit coupling. The plasma frequency is Drude's, unscreened. All electrons are taken to have one mean free path λ, which isn't calculated. Correlations that make electrons heavier are left out."], "caution": "Some of these results are doubtful; see the notes after them.", "structure": {"cell": {"a": 11.289, "b": 13.909, "c": 4.041}, "sites": [["Ca", "2a", 0, 0, 0], ["Ca", "4g", 0.0707, 0.2492, 0], ["Ca", "4g", 0.1634, 0.5106, 0], ["Ge", "4h", 0.1785, 0.7198, 0.5], ["As", "4g", 0.1825, 0.8307, 0], ["As", "4h", 0.0108, 0.6101, 0.5], ["As", "4h", 0.1556, 0.1008, 0.5]], "relaxed_in": "r²SCAN", "starting_structure": "a calculated one from the Alexandria database"}, "values": {"plasma_frequency_eV": 0.61, "rms_fermi_velocity_1e5_m_per_s": 3.0, "resistivity_times_mean_free_path_1e-16_ohm_m2": 475, "lowest_plasma_frequency_eV": 0.22, "highest_plasma_frequency_eV": 0.84, "resistivity_times_mean_free_path_along_best_axis_1e-16_ohm_m2": 242, "resistivity_times_mean_free_path_along_worst_axis_1e-16_ohm_m2": null}, "ground_state": {"method": "r²SCAN", "program": "dft", "energy_above_hull_meV_per_atom": 39, "magnetic_order": "none"}, "notes_on_the_results": {"notes": ["The plasma frequency is 0.84 eV along c, 0.60 along b and 0.22 along a, with a root mean square of 0.61. On their own k-mesh, these sums have 0.039 states per eV and atom at the Fermi level.", "The resistivity times λ is 242 × 10⁻¹⁶ Ω m² along c, 529 along b and 3500 along a, with a harmonic mean of 475. A product of over 999 isn't given as a value, since it is only rough, and the k-mesh's noise can make it far too low.", "In this method it has few carriers, whose number rests on a slight overlap of the bands, so these figures are only rough.", "The remaining notes are on the crystal's structure and ground state.", "Another structure of this formula, one built by analogy with a form of Ca₅Sn₂As₆, in space group Pbam too but with its atoms arranged differently, lies 13 meV per atom below the crystal.", "The ground state's bands, in r²SCAN, touch or overlap only slightly, and that functional can close a real gap."]}, "run_times": {"this_property": ["r²SCAN single point with band energies, 9 runs (26 atoms, 84 k-points): from 37 s (bands at 34 k-points) to 3.5 min (bands at 1,080 k-points) on 16 vCPUs (AMD EPYC), summing to 12 min.", "BoltzTraP2, band interpolation and Boltzmann transport, 5 runs (26 atoms, 8 bands): from 2 s (34 irreducible k-points) to 5 s (1,080 irreducible k-points) on 4 vCPUs (AMD EPYC), summing to 14 s.", "Together these used 3.1 vCPU-hours."]}}